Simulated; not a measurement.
{"formula": "FeO", "space_group": "P2_1/m", "property": "sound speeds, the Debye temperature, and rough estimates of the thermal conductivity", "method": {"name": "Christoffel's equation for sound, starting from the crystal as relaxed in vdW-DF3-opt2", "program": "VASP 6.6.1", "in_general": "The elastic constants, from strained cells in the ground state's own method, give the speeds and the Debye temperature. Cahill's model gives the conductivity of a glass, and Slack's formula a rough one for the crystal, with no scattering calculated and the anharmonicity guessed from Poisson's ratio. In our test on 51 measured crystals, with r²SCAN's elastic constants, Slack's was typically off by a factor of 2.6, either way. The ground state's own program gives the stresses. Our own scripts fit the elastic constants to them, and apply the published formulas.", "caveats": ["The ground state's runs didn't search the filling of the open d or f shell, so a state of lower energy, perhaps with a gap, may have been missed.", "Real wüstite lacks some of its Fe. This is ideal FeO, starting from the slightly rhombohedral cell that was measured at 10 K."]}, "structure": {"cell": {"a": 2.958, "b": 2.956, "c": 4.372, "beta": 90.42}, "sites": [["Fe", "2e", 0.247, 0.25, 0.2176], ["O", "2e", 0.2522, 0.25, 0.7237]], "relaxed_in": "vdW-DF3-opt2", "starting_structure": "a measured one from the Crystallography Open Database"}, "values": {"longitudinal_sound_speed_of_a_polycrystal_in_km/s": null, "shear_sound_speed_of_a_polycrystal_in_km/s": null, "Debye_mean_of_the_sound_speeds_in_km/s": null, "highest_sound_speed_in_any_direction_in_km/s": null, "lowest_sound_speed_in_any_direction_in_km/s": null, "acoustic_impedance_of_a_polycrystal_in_MRayl": null, "Debye_temperature_from_the_elastic_constants_in_K": null, "least_lattice_thermal_conductivity_at_300_K_by_Cahill's_model_in_W/(m_K)": null, "lattice_thermal_conductivity_at_300_K_by_Slack's_formula_in_W/(m_K)": null}, "notes_on_the_results": {"notes": ["Sound, from the elastic constants by VASP's vdW-DF3-opt2: not settled, since a strained cell's calculation failed."]}, "run_times": {"this_calculation": ["The learned potential PET-OMat, finite-difference Hessian to precondition DFT's relaxation, 6 runs (8 atoms): 10 to 11 s each on 4 vCPUs (AMD EPYC), summing to 63 s.", "VASP, vdW-DF3-opt2 relaxation in a fixed cell for the elastic constants, 4 runs (8 atoms, 3,872 k-points, spin-polarised): from 2.9 h (6 steps) to 4.4 h (5 steps) on 16 vCPUs (AMD EPYC), summing to 14 h.", "VASP, vdW-DF3-opt2 relaxation in a fixed cell for the elastic constants, unfinished (8 atoms, 3,872 k-points, spin-polarised): 6.0 h on 16 vCPUs (AMD EPYC).", "Together these used 328 vCPU-hours."]}}